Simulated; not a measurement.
{"formula": "Ba3Co4Si16", "space_group": "I4/mmm", "property": "optical response and colour of a metal", "method": {"name": "r²SCAN", "program": "dft", "known_error": "In our tests on 21 metals, its reflectance near 633 nm missed the measured one by 4 percentage points in the median, but by 19 to 28 in copper, TiN and AuAl₂, and in an earlier test by 38 in VN."}, "notes": ["The spectrum is that of independent particles, without local fields or spin–orbit coupling. The free electrons' damping isn't calculated, but taken as 0.1 eV. The transitions between bands are smeared by 0.1 eV, and their lifetimes, which would smooth peaks and dips, are left out.", "A reflectance is a flat surface's at normal incidence, and the colour is that of its mirror reflection in daylight. They and ε are means over polarisations. The film is free-standing and has that mean ε, and the sunlight is AM1.5G. The sphere is far smaller than the wavelength, and a value for a range is a mean over photon energy. The dip is the lowest clear local minimum from 390 to 750 nm, and its place is only rough.", "The lowest plasmon is taken as the first energy at which ε₁ rises through zero with an ε₂ under 2, or under 5 if that zero is sharp. The strongest peak of energy loss can lie far higher. Over 8 eV ε₁ often grazes zero, so the plasmon can be many eV wide, and another zero could have counted. Its energy hasn't been tested against measurement.", "The remaining notes are on the crystal's structure and ground state.", "r²SCAN puts the magnetic metals Cr, Fe and Co too low in energy beside many of their compounds, so one that has been made can seem unstable, most of all where that element is among its competing phases."], "structure": {"cell": {"a": 6.087, "c": 21.351}, "sites": [["Ba", "2a", 0, 0, 0], ["Ba", "4d", 0, 0.5, 0.25], ["Co", "8g", 0, 0.5, 0.0886], ["Si", "4e", 0, 0, 0.1951], ["Si", "4e", 0, 0, 0.3093], ["Si", "8j", 0.2146, 0.5, 0], ["Si", "16m", 0.2454, 0.2454, 0.1253]], "relaxed_in": "r²SCAN", "starting_structure": "a guess, made by putting other elements into a known structure and scaling its cell"}, "values": {"unscreened_plasma_energy_of_free_electrons_eV": 3.07, "least_unscreened_plasma_energy_over_polarisations_eV": 2.94, "polarisation_of_plasmon_and_onset": "none, as they are those of the mean ε", "lowest_plasmon_eV": 15.39, "interband_onset_eV": null, "reflectance_percent": {"450 nm": 51, "550 nm": 53, "633 nm": 52, "650 nm": 52}, "permittivity_at_633_nm": {"ε1": 2.8, "ε2": 20}, "dip_in_reflectance": {"wavelength_nm": 490, "reflectance_percent": 49}, "interband_ε2": {"0.5 eV": 83, "0.75 eV": 72, "1 eV": 44, "1.25 eV": 23, "1.5 eV": 23, "2 eV": 20, "3 eV": 17, "5 eV": 11}, "colour_CIELAB": {"L*": 77, "a*": 0, "b*": 2, "C*": 2}, "sunlight_absorbed_by_an_opaque_piece_percent": 42, "daylight_through_a_10_nm_film_percent": 23, "width_of_hyperbolic_range_eV": 0.0, "absorption_of_a_small_sphere_in_water_um2_per_um3": {"400 to 700 nm": 13, "700 to 1350 nm": 5.6}, "mean_interband_ε2_from_800_to_2500_nm": 47}, "ground_state": {"method": "r²SCAN", "program": "dft", "energy_above_hull_meV_per_atom": 215, "magnetic_order": "none"}, "notes_on_the_results": {"notes": ["The free electrons' plasma energy is 3.07 eV (3.1 across c and 2.9 along c). The mean ε₁ first rises through zero at 1.69 eV, but with an ε₂ of 20 that is too damped to count as a plasmon. The lowest zero that is sharp, or has little loss, is the plasmon at 15.39 eV.", "The mean ε₂ of the transitions between bands is already over 1 at 0.3 eV, the lowest energy that is looked at, so no onset is given. A clear window, in which it stays under 1 just above the plasmon, is looked for only where the plasmon lies under 5 eV.", "At 633 nm, depending on the polarisation, it reflects 54% across c and 48% along c, a contrast of 5 points by the unrounded values.", "The absorption of a small sphere of it in water has no strong, clear peak between 0.5 and 5 eV, but rises to 49 μm² per μm³ by 5 eV. The sphere's plasmon needs ε₁ near −3.5 and a small ε₂.", "From 2.95 eV to 3.49 eV, ε₁ is negative for one polarisation and positive for another, and that is the widest of several such stretches. But to count as hyperbolic it has to be larger in size than ε₂ in both, and no such range is 0.05 eV wide. Within that stretch it comes nearest at 3.44 eV, where ε is −0.67 + 16i across c and 0.75 + 18i along c."]}, "run_times": {"this_property": ["r²SCAN single point with independent-particle optics (23 atoms, 147 k-points, 235 bands, k·p interpolation between the k-points): 4.4 min on 4 vCPUs (Intel Xeon)."]}}